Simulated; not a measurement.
{"formula": "Sr2ZnRuO6", "space_group": "C2/m", "property": "band gap", "method": {"name": "HSE06, without phonons or spin–orbit coupling", "program": "dft", "known_error": "In our one test on a magnet of a 4d or 5d metal HSE06's gap was about 2 eV wider than the measured one, and in 44 magnetic insulators of 3d metals it missed by 0.7 eV on average."}, "notes": ["The least direct gap is taken within one spin.", "Coordinates of k are in the reciprocal axes of the conventional cell.", "The remaining notes are on the crystal's structure and ground state.", "Without a U, r²SCAN can turn an insulating oxide or halide with moments into a metal.", "r²SCAN can give a metal moments that are too large, or that the real one lacks, and can choose the wrong order."], "caution": "Some of these results are doubtful; see the notes after them.", "structure": {"cell": {"a": 9.626, "b": 5.556, "c": 5.621, "beta": 125.56}, "sites": [["Sr", "4i", 0.2502, 0, 0.7479], ["Zn", "2a", 0, 0, 0], ["Ru", "2d", 0, 0.5, 0.5], ["O", "4i", 0.2591, 0, 0.2064], ["O", "8j", 0.0279, 0.2579, 0.2883]], "relaxed_in": "r²SCAN", "starting_structure": "a calculated one from the Alexandria database"}, "values": {"band_gap_eV": 0.58, "gap_type": "indirect", "valence_top_at": "zone-boundary point k = (1, 0, 0)", "conduction_bottom_at": "zone-boundary point k = (0, 0, 0.5)", "least_direct_gap_eV": 1.0, "least_direct_gap_at": "zone-boundary point k = (0, 0, 0.5)"}, "ground_state": {"method": "r²SCAN", "program": "dft", "energy_above_hull_meV_per_atom": 11, "band_gap_eV": 0.0, "magnetic_order": "ferromagnetic"}, "notes_on_the_results": {"notes": ["Both edges belong to the majority spin.", "HSE06 can hold up moments and open a false gap in a compound of a 4d or 5d metal that is really a metal, as many ruthenates and molybdates are.", "The structure was relaxed as a metal's, since r²SCAN leaves it no gap.", "The remaining notes are on the crystal's structure and ground state.", "The ground state leaves out spin–orbit coupling, which is strong on Ru, and can change or remove the moments, and with them the order and any gap."]}, "run_times": {"this_property": ["HSE06 single point with band energies (10 atoms, 5×5×5 k-mesh, bands at 10 k-points, spin-polarised): 86 s on 16 vCPUs (AMD EPYC).", "PBEsol+U single point, 6 runs (10 atoms, 3×3×3 k-mesh, spin-polarised): 7 to 15 s each on 4 vCPUs (AMD EPYC), summing to 54 s.", "PBEsol+U search for the lowest filling of the orbitals (10 atoms, 3×3×3 k-mesh, spin-polarised, light settings): 46 s on 4 vCPUs (AMD EPYC).", "HSE06 single point with band energies (10 atoms, 5×5×5 k-mesh, bands at 10 k-points, spin-polarised): 8.6 min on 16 vCPUs (AMD EPYC).", "Together these used 2.8 vCPU-hours."]}}